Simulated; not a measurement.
{"formula": "CdHfSiO5", "space_group": "C2/c", "property": "spin–orbit splittings at the band edges", "method": {"name": "r²SCAN with spin–orbit coupling", "program": "dft", "known_error": "In our tests on 11 semiconductors with no atom heavier than tellurium, r²SCAN's split-off energies were typically 5% under the measured ones (in Carrier and Wei, arXiv:cond-mat/0403409), while its gaps are usually too narrow, and its spin splittings have had only one test against measurement (Sakano et al., arXiv:1205.3005)."}, "notes": ["The bands, and so the gap, were made self-consistent with spin–orbit coupling, with no atom moved.", "The crystal has an inversion, which with time reversal keeps every level twofold, so no band's spins are split.", "Coordinates of k are in the reciprocal axes of the conventional cell.", "The remaining notes are on the crystal's structure and ground state.", "The gap in r²SCAN is typically 20 to 30% too narrow, by our tests."], "structure": {"cell": {"a": 6.831, "b": 8.718, "c": 7.479, "beta": 114.37}, "sites": [["Cd", "4e", 0, 0.3341, 0.25], ["Hf", "4a", 0, 0, 0], ["Si", "4e", 0, 0.6761, 0.25], ["O", "4e", 0, 0.0901, 0.25], ["O", "8f", 0.1021, 0.2154, 0.6322], ["O", "8f", 0.1756, 0.4417, 0.9039]], "relaxed_in": "r²SCAN", "starting_structure": "a calculated one from the Alexandria database"}, "values": {"r²SCAN_gap_without_the_coupling_eV": 3.56, "r²SCAN_gap_with_the_coupling_eV": 3.56, "valence_top_at": "zone-boundary point k = (0.5, 0.5, −0.5)", "conduction_bottom_at": "Γ", "valence_spin_splitting_meV": 0, "valence_spin_splitting_coefficient_α_eV_Å": 0, "conduction_spin_splitting_meV": 0, "conduction_spin_splitting_coefficient_α_eV_Å": 0}, "ground_state": {"method": "r²SCAN", "program": "dft", "energy_above_hull_meV_per_atom": 37, "magnetic_order": "none"}, "notes_on_the_results": {"notes": ["Without the coupling, neither edge is a threefold level that lies clear of the other bands, so no split-off energy is given."]}, "run_times": {"this_property": ["r²SCAN+SOC single point with band energies (16 atoms, 48 k-points, with a search for the band edges over many further k-points): 8 s on 16 vCPUs (AMD EPYC)."]}}